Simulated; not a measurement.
{"formula": "Tl3Cd2NiF9", "space_group": "P-3m1", "property": "effective masses", "method": {"name": "r²SCAN+U without spin–orbit coupling or phonons, as the bare bands' conductivity masses, averaged over each edge's carriers at 300 K", "program": "The DFT code and BoltzTraP2 26.3.1", "known_error": "We have no test on magnets, whose masses depend strongly on the functional and the U."}, "notes": ["A carrier's mass is the harmonic mean over directions.", "The distance to the next band is the least at one k-point, among the states within 0.1 eV of the edge.", "The masses are averaged over magnetic domains.", "Spin–orbit coupling on its heavy atoms can change the masses markedly.", "The moments are held in their order, which a real crystal may have lost at 300 K. Another order, even of nearly the same energy, can halve or double a heavy mass.", "These masses can depend strongly on the U, and with the same U two codes differed by a quarter in one of our tests. Real carriers in such a crystal may hop as small polarons, which are left out.", "The remaining notes are on the crystal's structure and ground state.", "In our tests on five chlorides and bromides, the gap in r²SCAN with a U was up to 1.5 eV too narrow. We have tested no fluoride, whose gap may be several eV too narrow.", "With spin–orbit coupling a gap in r²SCAN+U is usually too narrow, so it needn't be nearer the real one than the gap without.", "r²SCAN+U can choose the wrong magnetic order, or give one to a crystal that really has none."], "caution": "Some of these results are doubtful; see the notes after them.", "values": {"electron_mass_mₑ": 0.63, "electron_masses_by_direction_mₑ": {"in the ab plane": 0.64, "along c": 0.62}, "electron_density_of_states_mass_mₑ": 1.3, "effective_density_of_conduction_states_at_300_K_per_cm3": 3.6e+19, "distance_to_the_next_conduction_band_of_its_spin_eV": 0.44, "hole_mass_mₑ": 2.9, "hole_masses_by_direction_mₑ": {"in the ab plane": 2.6, "along c": 3.6}, "hole_density_of_states_mass_mₑ": 5.5, "effective_density_of_valence_states_at_300_K_per_cm3": 3.3e+20, "distance_to_the_next_valence_band_of_its_spin_eV": 0.0}, "structure": {"cell": {"a": 6.066, "c": 7.445}, "sites": [["Tl", "1a", 0, 0, 0], ["Tl", "2d", "1/3", "2/3", 0.3324], ["Cd", "2d", "1/3", "2/3", 0.8195], ["Ni", "1b", 0, 0, 0.5], ["F", "3e", 0.5, 0, 0], ["F", "6i", 0.1572, 0.8428, 0.6549]], "relaxed_in": "r²SCAN+U (U = 2.4 eV on Ni)", "starting_structure": "a calculated one from the Alexandria database"}, "ground_state": {"method": "r²SCAN+U", "program": "dft", "energy_above_hull_meV_per_atom": 0, "magnetic_order": "antiferromagnetic"}, "notes_on_the_results": {"notes": ["HSE06 puts a band edge in another valley, so the masses may differ from these.", "The magnetic cell is twice as large as the crystal's primitive cell. That folds the bands, so the next band can be the same one, brought from another wavevector.", "The remaining notes are on the crystal's structure and ground state.", "The ground state's band edges weren't searched for again with spin–orbit coupling, so its gap with that may be too wide."]}, "run_times": {"this_property": ["r²SCAN+U single point with band energies, 8 runs (30 atoms, 72 k-points, spin-polarised): from 15 s (bands at 1 k-point) to 3.7 min (bands at 280 k-points) on 16 vCPUs, summing to 17 min.", "BoltzTraP2, band interpolation and Boltzmann transport (30 atoms, 18 bands, 551 irreducible k-points): 8 s on 4 vCPUs (AMD EPYC).", "Together these used 4.5 vCPU-hours."]}}